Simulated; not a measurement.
{"material": "amorphous SiO₂/largely crystalline HfO₂ with an oxide layer of 50% La and 50% Pm", "family": "dipole layers between amorphous silica and largely crystalline hafnia", "design": {"dopant": "La", "codopant": "Pm", "share": 50}, "added_cations_1e14_per_cm2": {"La": 3.63, "Pm": 3.63}, "method": "Learned potentials made this structure. NEP89 quenched the two films, and PET-MAD relaxed them, and then, with every mass set to 25 u, melted the middle of the stack at 5000 K, held it at 3200 K for 4.5 ps, cooled it to 1400 K in 9 ps and then to 100 K, and relaxed it. r²SCAN in our DFT code at 500 eV (PAW, Γ point, dipole correction) then relaxed it for up to 12 steps, towards 0.12 eV/Å. Atoms tagged 0 stayed where the potentials put them, and those tagged 2 moved as one body. The undoped stacks' and crystalline oxides' values were calculated beforehand in our DFT code, with the same PAW files. A threshold shift is the vacuum step of a blank, which is the same stack with a layer of HfO₂, less this stack's. The learned potential is poor for open 4f shells, so it melted La in place of Pm, and only the DFT relaxation tells the two apart. There Pm is trivalent, with its 4f electrons held in the core, so their levels are left out of the gap.", "check_against_measurements": "This method missed its check: for six elements, differences between mean shifts were 0.32 V off, where 0.25 was allowed and predicting no change gives 0.44. That supports a large change's direction, and not its size. The other quantities are unchecked. No measured shift was compared for Pm.", "limits": "There is no silicon channel, gate metal or fixed charge, and the layer was put at the interface by hand. The potentials have no explicit long-range electrostatics. PET-MAD's energies favour large dipoles more than r²SCAN's do, so it probably exaggerates differences between layers. The slab's free faces can set its gap. The melt's height is fixed by an assumed volume for each oxide, which the added thickness mostly repeats.", "note": "This is one small glass. Its step scatters from glass to glass by 0.6 to 1.2 V, depending on the layer, so only the mean of many is a prediction. A state's shares are as our DFT code divides it among the atoms, and another division would give other shares.", "caution": "Some of these results are doubtful; see the notes after them.", "zero_of_the_shifts": "The blank only adds HfO₂ to HfO₂, which should shift nothing, yet its vacuum step lies 0.26 ± 0.05 V from that of the stack with no layer, for an unknown cause. So the zero of these shifts is unsure by about that much, and those from the blank were mostly more negative than the measured ones.", "threshold_shift_of_all_cells_V": {"mean": -0.675, "standard_error": 0.064, "cells": 128, "mean_from_the_stack_with_no_layer": -0.411}, "r2SCAN": {"vacuum_step_hafnia_less_silica_eV": -0.462, "slab_gap_eV": 4.025, "highest_filled_state_shares": {"Si": 0.0, "O": 0.94, "Hf": 0.05, "La": 0.0, "Pm": 0.0}, "lowest_empty_state_shares": {"Si": 0.03, "O": 0.34, "Hf": 0.07, "La": 0.49, "Pm": 0.08}, "threshold_shift_V": -1.317, "largest_force_left_eV_per_angstrom": 0.119, "dopants": {"La": {"effective_coordination_number": 4.8, "oxygen_bond_angstrom": 2.407, "share_of_its_oxygens_on_Si": 0.55, "share_of_its_oxygens_on_Hf": 0.68}, "Pm": {"effective_coordination_number": 5.61, "oxygen_bond_angstrom": 2.373, "share_of_its_oxygens_on_Si": 0.45, "share_of_its_oxygens_on_Hf": 0.75}}, "Si_O_Si_bridges": 38, "oxygens_on_one_Si": 20, "O_O_bonds": 0}, "structure_from_the_learned_potentials": {"cell_angstrom": [10.5, 10.5, 29.0], "elements": "Si O O Si O O O O O O O O O O Si O O O O Si O Si O Si O O O Si O O Si O Si Si O O O O O Si O O Si Si Si Si Si O O O O O O Si Si O O O Si Si Si Si O O O O O O Si Si O O O O O Hf O O Hf Hf O O O Hf Hf O Hf O Hf O O Hf O O O O O O O O O O Hf Hf O Hf O Hf Hf Hf O O Hf O O O O O O O O Hf O O O O O O Hf O O Hf O Hf Hf O Hf O Hf Hf Hf O O O La La Pm O O Pm Pm O O O La O O O Pm O O La O O", "tags": "01100000110010110111111101010010011001101110101111100110110000110000011012222112121222122211122222122121112111112111221112112121122211112221212211111111111111111111", "positions_angstrom": [[5.218, 5.362, 7.777], [3.166, 8.877, 12.618], [8.396, 3.813, 9.213], [4.324, 3.213, 5.888], [1.137, 1.319, 5.704], [6.629, 0.207, 5.907], [0.399, 10.289, 7.858], [4.559, 6.758, 7.218], [0.54, 4.341, 9.303], [0.884, 6.388, 17.107], [2.836, 3.386, 5.247], [2.194, 7.564, 6.434], [0.687, 8.099, 9.85], [7.838, 1.337, 8.024], [1.016, 2.835, 8.958], [6.938, 6.698, 11.19], [4.456, 1.588, 6.017], [9.24, 9.654, 9.662], [9.455, 6.197, 9.918], [9.088, 0.157, 10.953], [5.328, 5.588, 9.369], [4.628, 9.58, 9.177], [4.142, 10.29, 10.532], [6.348, 8.76, 17.154], [0.028, 6.51, 5.286], [8.486, 9.995, 12.278], [10.154, 7.907, 7.439], [0.074, 6.94, 10.872], [5.563, 3.87, 5.012], [4.366, 4.037, 7.311], [1.382, 1.762, 11.634], [4.326, 9.26, 6.066], [7.028, 4.199, 5.714], [9.559, 4.941, 8.922], [1.483, 4.749, 15.04], [3.38, 8.829, 8.43], [7.637, 2.713, 5.922], [5.656, 8.355, 9.538], [4.984, 0.337, 13.02], [1.472, 2.885, 5.983], [4.272, 6.84, 11.284], [9.953, 7.458, 12.3], [5.622, 3.676, 14.336], [0.607, 7.782, 6.116], [3.984, 7.465, 12.82], [0.201, 0.11, 6.237], [1.904, 5.255, 16.506], [6.47, 5.038, 14.88], [5.361, 7.726, 13.569], [7.967, 8.498, 17.463], [1.742, 0.252, 15.744], [1.792, 2.91, 7.574], [9.182, 0.542, 5.926], [5.64, 6.918, 10.341], [8.585, 2.201, 9.146], [9.522, 5.233, 7.336], [8.228, 1.48, 10.544], [1.95, 2.218, 10.129], [10.381, 8.952, 8.672], [7.81, 1.194, 6.422], [5.103, 0.162, 6.459], [3.623, 8.076, 7.005], [10.162, 1.987, 8.848], [0.075, 0.75, 11.488], [5.194, 0.178, 8.066], [0.514, 9.245, 5.402], [6.644, 5.122, 7.009], [0.252, 3.848, 5.51], [9.777, 5.136, 5.748], [3.782, 10.336, 12.134], [2.47, 0.786, 12.319], [8.309, 4.967, 5.026], [10.289, 2.62, 16.892], [5.436, 8.525, 22.163], [5.438, 5.806, 21.978], [1.94, 7.06, 23.56], [1.939, 5.807, 21.978], [1.334, 3.14, 12.423], [8.836, 8.822, 19.322], [5.434, 1.805, 23.552], [5.112, 5.677, 18.576], [3.685, 0.512, 23.916], [3.893, 4.246, 20.354], [7.186, 9.643, 22.449], [0.187, 4.398, 22.466], [1.934, 3.28, 22.17], [10.425, 0.558, 16.718], [7.183, 2.952, 23.986], [8.933, 1.805, 23.554], [8.936, 3.283, 22.173], [4.384, 3.713, 15.442], [5.552, 6.759, 20.139], [10.471, 8.986, 16.888], [7.186, 8.207, 23.982], [1.93, 0.556, 21.965], [8.94, 5.811, 21.985], [8.933, 0.558, 21.966], [1.938, 8.527, 22.162], [0.047, 9.641, 20.364], [0.184, 2.952, 23.988], [5.435, 0.554, 21.964], [9.466, 5.778, 14.73], [3.686, 4.395, 22.459], [0.51, 3.152, 18.756], [0.238, 4.74, 20.104], [5.456, 0.302, 19.732], [3.688, 8.208, 23.981], [1.733, 0.122, 19.806], [8.806, 5.545, 19.572], [8.694, 1.481, 20.033], [8.647, 5.75, 17.514], [3.803, 7.483, 20.366], [5.437, 7.059, 23.561], [9.329, 0.608, 15.094], [3.659, 10.258, 20.388], [4.575, 1.748, 18.582], [7.183, 0.51, 23.921], [3.69, 5.763, 23.933], [1.641, 1.349, 18.204], [0.242, 1.832, 20.217], [6.217, 3.826, 17.42], [3.687, 9.643, 22.445], [7.406, 10.028, 20.322], [3.297, 6.126, 16.481], [7.187, 5.764, 23.939], [2.109, 4.025, 17.582], [8.937, 8.53, 22.171], [6.718, 2.004, 19.952], [9.484, 7.306, 16.299], [5.437, 3.279, 22.167], [0.194, 5.764, 23.942], [1.933, 1.805, 23.553], [9.115, 0.377, 18.427], [5.491, 3.596, 19.348], [5.227, 5.478, 16.574], [8.937, 3.34, 18.969], [0.188, 9.645, 22.447], [0.182, 0.51, 23.922], [8.939, 7.062, 23.567], [0.765, 6.078, 13.697], [7.186, 4.397, 22.464], [5.58, 9.085, 18.578], [3.684, 2.953, 23.982], [0.191, 8.208, 23.981], [6.923, 0.131, 14.199], [1.856, 6.703, 19.733], [8.312, 3.722, 16.302], [5.851, 7.362, 16.495], [7.51, 7.308, 19.904], [7.512, 6.788, 13.373], [2.367, 8.516, 16.503], [0.889, 7.73, 14.719], [5.028, 3.888, 12.858], [6.006, 10.003, 16.186], [3.181, 4.497, 11.732], [6.986, 4.736, 20.314], [9.999, 7.21, 19.412], [2.073, 9.014, 18.63], [10.418, 9.599, 13.669], [8.574, 8.345, 14.761], [1.151, 5.908, 11.546], [3.298, 1.961, 16.622], [6.69, 2.487, 14.628], [2.96, 6.331, 13.388]]}, "structure_after_r2SCAN": {"cell_angstrom": [10.5, 10.5, 29.0], "elements": "Si O O Si O O O O O O O O O O Si O O O O Si O Si O Si O O O Si O O Si O Si Si O O O O O Si O O Si Si Si Si Si O O O O O O Si Si O O O Si Si Si Si O O O O O O Si Si O O O O O Hf O O Hf Hf O O O Hf Hf O Hf O Hf O O Hf O O O O O O O O O O Hf Hf O Hf O Hf Hf Hf O O Hf O O O O O O O O Hf O O O O O O Hf O O Hf O Hf Hf O Hf O Hf Hf Hf O O O La La Pm O O Pm Pm O O O La O O O Pm O O La O O", "tags": "01100000110010110111111101010010011001101110101111100110110000110000011012222112121222122211122222122121112111112111221112112121122211112221212211111111111111111111", "positions_angstrom": [[5.218, 5.362, 7.777], [3.256, 8.88, 12.62], [8.383, 3.826, 9.211], [4.324, 3.213, 5.888], [1.137, 1.319, 5.704], [6.629, 0.207, 5.907], [0.399, 10.289, 7.858], [4.559, 6.758, 7.218], [0.525, 4.321, 9.308], [1.035, 6.646, 16.821], [2.836, 3.386, 5.247], [2.194, 7.564, 6.434], [0.738, 8.128, 9.807], [7.838, 1.337, 8.024], [1.0, 2.822, 8.945], [7.025, 6.735, 11.117], [4.456, 1.588, 6.017], [9.234, 9.646, 9.644], [9.462, 6.242, 9.836], [9.096, 0.165, 10.922], [5.38, 5.572, 9.356], [4.661, 9.558, 9.162], [4.265, 10.256, 10.549], [6.56, 8.934, 16.988], [0.028, 6.51, 5.286], [8.469, 9.991, 12.222], [10.154, 7.907, 7.439], [0.081, 6.972, 10.788], [5.563, 3.87, 5.012], [4.366, 4.037, 7.311], [1.424, 1.739, 11.596], [4.326, 9.26, 6.066], [7.028, 4.199, 5.714], [9.557, 4.937, 8.915], [1.576, 4.884, 14.867], [3.38, 8.829, 8.43], [7.637, 2.713, 5.922], [5.725, 8.34, 9.421], [5.01, 0.39, 13.057], [1.472, 2.885, 5.983], [4.328, 6.909, 11.163], [9.936, 7.513, 12.18], [5.782, 3.881, 14.118], [0.607, 7.782, 6.116], [4.058, 7.455, 12.717], [0.201, 0.11, 6.237], [2.077, 5.516, 16.252], [6.65, 5.237, 14.595], [5.433, 7.653, 13.474], [8.179, 8.724, 17.266], [1.917, 0.45, 15.446], [1.792, 2.91, 7.574], [9.182, 0.542, 5.926], [5.722, 6.935, 10.278], [8.577, 2.217, 9.135], [9.522, 5.233, 7.336], [8.245, 1.498, 10.538], [1.947, 2.163, 10.07], [10.381, 8.952, 8.672], [7.81, 1.194, 6.422], [5.103, 0.162, 6.459], [3.623, 8.076, 7.005], [10.143, 1.99, 8.801], [0.09, 0.736, 11.475], [5.194, 0.178, 8.066], [0.514, 9.245, 5.402], [6.644, 5.122, 7.009], [0.252, 3.848, 5.51], [9.777, 5.136, 5.748], [3.85, 10.337, 12.138], [2.503, 0.742, 12.235], [8.309, 4.967, 5.026], [10.418, 2.888, 16.547], [5.623, 8.822, 21.801], [5.624, 6.103, 21.616], [2.126, 7.357, 23.198], [2.125, 6.104, 21.616], [1.42, 3.131, 12.36], [9.056, 9.07, 19.108], [5.621, 2.102, 23.19], [5.212, 6.015, 18.288], [3.871, 0.809, 23.554], [4.029, 4.502, 20.006], [7.372, 9.94, 22.086], [0.373, 4.695, 22.104], [2.12, 3.577, 21.808], [10.593, 0.84, 16.4], [7.37, 3.249, 23.624], [9.12, 2.102, 23.192], [9.123, 3.58, 21.811], [4.528, 4.001, 15.194], [5.709, 7.183, 19.778], [10.62, 9.246, 16.448], [7.372, 8.504, 23.62], [2.116, 0.853, 21.603], [9.127, 6.108, 21.622], [9.12, 0.855, 21.603], [2.125, 8.824, 21.8], [0.263, 9.907, 20.02], [0.371, 3.248, 23.625], [5.621, 0.851, 21.602], [9.495, 5.887, 14.567], [3.873, 4.692, 22.096], [0.664, 3.423, 18.419], [0.399, 4.993, 19.794], [5.648, 0.574, 19.384], [3.874, 8.505, 23.619], [1.933, 0.39, 19.438], [8.981, 5.81, 19.298], [8.869, 1.763, 19.677], [8.756, 5.972, 17.251], [3.933, 7.77, 20.142], [5.624, 7.356, 23.199], [9.452, 0.81, 14.801], [3.858, 10.54, 20.017], [4.754, 2.006, 18.234], [7.37, 0.807, 23.559], [3.876, 6.06, 23.571], [1.791, 1.632, 17.847], [0.413, 2.103, 19.867], [6.388, 4.159, 17.146], [3.874, 9.94, 22.082], [7.581, 10.323, 19.972], [3.434, 6.444, 16.166], [7.374, 6.061, 23.576], [2.297, 4.345, 17.372], [9.124, 8.826, 21.808], [6.882, 2.268, 19.608], [9.609, 7.498, 16.116], [5.623, 3.576, 21.805], [0.381, 6.061, 23.58], [2.12, 2.102, 23.191], [9.322, 0.62, 18.101], [5.659, 3.885, 19.049], [5.37, 5.768, 16.297], [9.096, 3.598, 18.612], [0.375, 9.942, 22.084], [0.368, 0.807, 23.56], [9.126, 7.359, 23.205], [0.792, 6.141, 13.525], [7.373, 4.694, 22.102], [5.791, 9.098, 18.447], [3.871, 3.25, 23.62], [0.378, 8.505, 23.618], [7.072, 0.361, 14.123], [2.093, 6.905, 19.352], [8.45, 4.029, 16.061], [6.138, 7.588, 16.202], [7.75, 7.559, 19.686], [7.613, 6.964, 13.257], [2.363, 8.744, 16.141], [0.982, 7.833, 14.44], [5.171, 3.955, 12.634], [6.191, 10.276, 16.176], [3.249, 4.521, 11.631], [7.173, 4.98, 19.975], [10.201, 7.46, 18.999], [2.254, 9.301, 18.254], [10.398, 9.644, 13.563], [8.65, 8.51, 14.584], [1.151, 5.928, 11.426], [3.466, 2.168, 16.288], [6.829, 2.693, 14.485], [3.019, 6.307, 13.204]]}, "notes_on_the_results": {"known_limit": "Where our DFT code holds a lanthanide's 4f shell in the core, it uses pslibrary's PAW files with an added f projector. That projector was set by agreement with VASP, so a repeat in VASP isn't wholly independent. "}, "run_times": ["melt and quench of 2 cells with the learned potential PET-MAD, 64 runs (164 atoms): 2,078 to 4,706 s each on 4 vCPUs (AMD EPYC, Intel Xeon).", "r²SCAN relaxation in our DFT code, 128 runs (164 atoms): 149 to 1,070 s each on 16 vCPUs (AMD EPYC, Intel Xeon).", "HSE06 single point in our DFT code, 4 runs (164 atoms): 526 to 915 s each on 16 vCPUs (AMD EPYC, Intel Xeon)."]}